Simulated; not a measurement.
{"formula": "MgCo2Mn4O12", "space_group": "C2", "property": "refractive index and optical absorption", "method": {"name": "r²SCAN+U+rVV10 by independent particles, moved to HSE06's gap, without excitons, local fields, phonons or spin–orbit coupling", "program": "dft", "known_error": "In our test on pyrite, in which so large a shift was set by d levels, this method put the edge of absorption over 1 eV too high."}, "notes": ["In a magnet one shift for all transitions is crude, and those within an ion's own shell, which colour many such crystals, are missing. Local fields would lower the index and the absorption most for light polarised perpendicular to its layers. In our tests on four layered semiconductors, that index less the one within the layers was 0.2 to 0.6 too high, so a large birefringence may be half the real one, and a small one many times too small or of the wrong sign.", "The onsets share the error of HSE06's gap. In our tests on 44 magnetic insulators of 3d metals, HSE06 missed the measured gap, mostly an edge of absorption, by 0.7 eV on average, and was usually too wide.", "Coordinates of k are in the reciprocal axes of the conventional cell.", "The remaining notes are on the crystal's structure and ground state.", "In our tests on oxides, the gap in r²SCAN with a U missed measured ones by 0.5 eV on average, and was about as often too wide as too narrow.", "r²SCAN+U+rVV10 can choose the wrong magnetic order, or give one to a crystal that really has none."], "caution": "Some of these results are doubtful; see the notes after them.", "structure": {"cell": {"a": 8.466, "b": 4.876, "c": 9.597, "beta": 99.4}, "sites": [["Mg", "2a", 0, -0.003, 0], ["Co", "4c", 0.2066, 0.1588, 0.2614], ["Mn", "4c", 0.0396, 0.6557, 0.2657], ["Mn", "4c", 0.128, 0.1585, 0.7346], ["O", "4c", 0.018, 0.3148, 0.1541], ["O", "4c", 0.0576, 0.9914, 0.3629], ["O", "4c", 0.1084, 0.4914, 0.6371], ["O", "4c", 0.1403, 0.8317, 0.8463], ["O", "4c", 0.1803, 0.8276, 0.1541], ["O", "4c", 0.2248, 0.4923, 0.3629]], "relaxed_in": "r²SCAN+U+rVV10 (U = 2.3 eV on Co and 1.7 eV on Mn)", "starting_structure": "a calculated one from the Alexandria database"}, "values": {"refractive_index_at_long_wavelengths": 2.35, "electronic_permittivity": 5.53, "refractive_index_at_589_nm": 2.47, "refractive_index_at_589_nm_by_polarisation": {"perpendicular to the ab plane": 2.17, "along b": 2.6, "along a": 2.62}, "birefringence_at_long_wavelengths": 0.388, "birefringence_at_589_nm": 0.445, "abbe_number": 15, "onset_of_direct_absorption_at_1_per_μm_eV": 3.48, "onset_above_band_gap_eV": 0.24, "onset_of_direct_absorption_at_10_per_μm_eV": 3.87, "direct_absorption_at_589_nm_per_μm": 0, "efficiency_of_an_ideal_solar_cell_0.5_μm_thick_by_direct_absorption_percent": 1.3}, "ground_state": {"method": "r²SCAN+U+rVV10", "program": "dft", "energy_above_hull_meV_per_atom": 87, "magnetic_order": "ferromagnetic", "kind_of_order_is_decided_in_this_method": false}, "notes_on_the_results": {"notes": ["The shift to HSE06's gap, of 1.24 eV, is probably set by d or f levels. It would then be false for the other transitions, and this spectrum far from the real one.", "Every transition is moved up by 1.24 eV, which makes the least direct gap 3.43 eV, as in HSE06. The band gap in HSE06 is 3.24 eV, and without phonons nothing is absorbed between the two.", "The transition across r²SCAN+U+rVV10's least direct gap, at a point near k = (0, 0.48, 0), is weak: its Kane energy 2|p|²/m is 0.13 eV, as a mean over polarisations. The first transition at that point whose mean Kane energy is 1 eV or more lies 1.19 eV higher.", "Some polarisation reaches 1 per μm at 3.45 eV, and at 3.53 eV all of them do, a spread of 0.08 eV. The first polarisation lies nearly perpendicular to the ab plane and the last along b, 90° apart.", "Up to 10 eV, the mean ε₂, smoothed by 0.1 eV, has peaks of 7.7 at 4.6 eV, 8.7 at 5.7 eV and 8.2 at 6.6 eV.", "If this gap lies between the filled and the empty d levels of Co, HSE06 may overstate it, since in pyrite it sets such levels over 1 eV farther apart than GW does (Zhang and Jiang, 2021, Front. Chem. 9, 747972). The onsets would then be too high, and the index too low.", "The remaining notes are on the crystal's structure and ground state.", "Another structure of this formula, one from the Materials Project in space group P1, lies 10 meV per atom below the crystal.", "The magnetic order is undecided, since the lowest states are too close to rank with confidence.", "The gap depends on the order: in r²SCAN+U+rVV10 and on the same k-points, another state, with opposed spins and no net moment, has a gap that is 0.09 eV wider."]}, "run_times": {"this_property": ["HSE06 single point with band energies (19 atoms, 50 k-points, bands at 12 k-points, spin-polarised): 2.0 min on 16 vCPUs (AMD EPYC).", "r²SCAN+U+rVV10 single point with independent-particle optics (19 atoms, 256 k-points, 172 bands, k·p interpolation between the k-points, spin-polarised): 1.9 min on 16 vCPUs (AMD EPYC).", "r²SCAN+U+rVV10 single point with independent-particle optics (19 atoms, 256 k-points, 1 k-point for the optics, 56 empty bands, spin-polarised): 3.8 min on 16 vCPUs (AMD EPYC).", "Together these used 2.1 vCPU-hours."]}}